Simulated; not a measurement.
{"formula": "BaNb8O14", "space_group": "Pbam", "property": "spin–orbit splittings at the band edges", "method": {"name": "r²SCAN with spin–orbit coupling", "program": "dft", "known_error": "In our tests on 11 semiconductors with no atom heavier than tellurium, r²SCAN's split-off energies were typically 5% under the measured ones (in Carrier and Wei, arXiv:cond-mat/0403409), while its gaps are usually too narrow, and its spin splittings have had only one test against measurement (Sakano et al., arXiv:1205.3005)."}, "notes": ["The bands, and so the gap, were made self-consistent with spin–orbit coupling, with no atom moved.", "The crystal has an inversion, which with time reversal keeps every level twofold, so no band's spins are split.", "Coordinates of k are in the reciprocal axes of the conventional cell."], "caution": "The crystal's structure or ground state is in some doubt; see the notes after the results.", "values": {"r²SCAN_gap_without_the_coupling_eV": 0.33, "r²SCAN_gap_with_the_coupling_eV": 0.33, "valence_top_at": "near k = (0, 0, 0.09)", "conduction_bottom_at": "Γ", "valence_spin_splitting_meV": 0, "valence_spin_splitting_coefficient_α_eV_Å": 0, "conduction_spin_splitting_meV": 0, "conduction_spin_splitting_coefficient_α_eV_Å": 0}, "structure": {"cell": {"a": 9.378, "b": 10.283, "c": 5.956}, "sites": [["Ba", "2a", 0, 0, 0], ["Nb", "4g", 0.119, 0.3351, 0], ["Nb", "4h", 0.1184, 0.8367, 0.5], ["Nb", "8i", 0.1238, 0.5763, 0.2311], ["O", "2b", 0, 0, 0.5], ["O", "2d", 0, 0.5, 0.5], ["O", "4g", 0.2431, 0.1553, 0], ["O", "4h", 0.2305, 0.6788, 0.5], ["O", "8i", 0.0063, 0.7534, 0.2477], ["O", "8i", 0.2435, 0.9126, 0.2508]], "relaxed_in": "r²SCAN", "starting_structure": "a calculated one from the Materials Project"}, "ground_state": {"method": "r²SCAN", "program": "dft", "energy_above_hull_meV_per_atom": 0, "magnetic_order": "none"}, "notes_on_the_results": {"notes": ["Without the coupling, neither edge is a threefold level that lies clear of the other bands, so no split-off energy is given.", "The remaining notes are on the crystal's structure and ground state.", "In r²SCAN, a gap as narrow as this crystal's is often half the real one, or less."]}, "run_times": {"this_property": ["r²SCAN+SOC single point with band energies (46 atoms, 45 k-points, with a search for the band edges): 70 min on 16 vCPUs (Intel Xeon)."]}}